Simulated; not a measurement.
{"formula": "CsLaP4O12", "space_group": "P2_1", "property": "relaxed structure and ground state", "method": {"name": "BEEF-vdW", "program": "VASP 6.6.1", "in_general": "The crystal is relaxed with density functional theory in VASP, a plane-wave PAW code, using BEEF-vdW, a nonlocal van der Waals functional that was trained on molecules, solids and surfaces, with spin. DFT starts from a learned potential's guess (PET-MAD or PET-OMat) where that lies near the starting structure, and from the starting structure too where the guess goes far. A few collinear magnetic orders are tried wherever a moment survives, and the relaxation keeps the starting symmetry unless such an order lowers it. All this is at 0 K, for perfectly ordered crystals, without zero-point energy, spin–orbit coupling or a Hubbard U. VASP gives the energies, forces and stresses, and our own optimiser moves the atoms and the cell, with the stress corrected for the finite cutoff."}, "structure": {"cell": {"a": 7.335, "b": 9.441, "c": 8.971, "beta": 99.68}, "sites": [["Cs", "2a", 0.1685, 0.0014, 0.1731], ["La", "2a", 0.2979, 0.8364, 0.6964], ["P", "2a", 0.1482, 0.462, 0.5435], ["P", "2a", 0.1934, 0.4107, 0.2267], ["P", "2a", 0.4146, 0.6114, 0.0732], ["P", "2a", 0.4372, 0.2303, 0.6259], ["O", "2a", 0.0058, 0.8695, 0.817], ["O", "2a", 0.0335, 0.887, 0.4898], ["O", "2a", 0.1584, 0.5978, 0.6294], ["O", "2a", 0.2282, 0.4913, 0.389], ["O", "2a", 0.2262, 0.5397, 0.1154], ["O", "2a", 0.2945, 0.3571, 0.643], ["O", "2a", 0.3407, 0.3007, 0.2285], ["O", "2a", 0.3412, 0.0917, 0.5923], ["O", "2a", 0.3555, 0.6826, 0.9256], ["O", "2a", 0.4281, 0.7823, 0.4695], ["O", "2a", 0.4293, 0.0072, 0.9081], ["O", "2a", 0.4542, 0.7347, 0.1998]], "relaxed_in": "BEEF-vdW", "starting_structure": "a measured one from the Crystallography Open Database", "before_relaxation": {"space_group": "P2_1", "cell": {"a": 7.218, "b": 9.254, "c": 8.864, "beta": 99.38}, "sites": [["Cs", "2a", 0.174, 0, 0.1749], ["La", "2a", 0.2978, 0.8346, 0.6973], ["P", "2a", 0.1474, 0.459, 0.544], ["P", "2a", 0.1946, 0.411, 0.2282], ["P", "2a", 0.4168, 0.6121, 0.0731], ["P", "2a", 0.4393, 0.2267, 0.6251], ["O", "2a", 0.005, 0.8675, 0.8175], ["O", "2a", 0.0374, 0.8892, 0.489], ["O", "2a", 0.1624, 0.5924, 0.6349], ["O", "2a", 0.2231, 0.4913, 0.3886], ["O", "2a", 0.2305, 0.54, 0.117], ["O", "2a", 0.2875, 0.3465, 0.6333], ["O", "2a", 0.3433, 0.3007, 0.2329], ["O", "2a", 0.3521, 0.0841, 0.5941], ["O", "2a", 0.3567, 0.6851, 0.9257], ["O", "2a", 0.423, 0.7828, 0.4651], ["O", "2a", 0.4263, 0.0062, 0.9106], ["O", "2a", 0.4607, 0.7361, 0.1993]]}}, "values": {"volume_Å3_per_atom": 17.01, "density_g_per_cm3": 3.19, "formation_energy_eV_per_atom": -2.466, "band_gap_eV": 4.54, "least_direct_gap_eV": 4.54, "magnetic_order": "none"}, "measured": ["Measured at an unlisted temperature: a = 7.218 Å, b = 9.254 Å, c = 8.864 Å and β = 99.38° (Sun et al., Acta Crystallographica E, 2004; COD 2203259). The relaxed volume is 4.8% larger. In the measured cell, the relaxed fractional coordinates put every atom within 0.13 Å of its measured place."], "notes_on_the_results": {"notes": ["Relaxed CsLaP₄O₁₂: space group P2_1, 36 atoms in the primitive cell, 17.01 Å³ per atom, 3.19 g/cm³", "Neighbours: Cs has 10 O at 3.10 to 3.86 Å [4 more O at 4.11 to 4.23 Å]. La has 8 O at 2.44 to 2.64 Å. P1, P2, P3 and P4 have 4 O at 1.48 to 1.64 Å. O1 has 1 P at 1.50 Å, 1 La at 2.58 Å and 2 Cs at 3.45 and 3.71 Å. O2, O3, O7 and O11 have 1 P at 1.49 to 1.50 Å, 1 La at 2.49 to 2.64 Å and 1 Cs at 3.10 to 3.34 Å. O4 and O6 have 2 P at 1.61 to 1.62 Å (132 to 142° apart). O5 and O12 have 2 P at 1.62 to 1.64 Å (131 to 132° apart) and 1 Cs at 3.26 to 3.56 Å. O8 and O10 have 1 P at 1.49 Å, 1 La at 2.44 to 2.62 Å and 1 Cs at 3.64 to 3.86 Å. O9 has 1 P at 1.48 Å and 1 La at 2.49 Å. The shortest Cs–P distance is 3.74 Å.", "Formation energy: −2.466 eV per atom, from bcc Cs (space group Im-3m), double hcp La (space group P6_3/mmc), black P (space group Cmce; measured enthalpies usually start from red P or else from white P, which lies higher) and O₂ molecules.", "Magnetism: no moments survive from a start with parallel spins.", "Band gap (BEEF-vdW): 4.54 eV, direct, at Γ."]}, "run_times": {"this_calculation": ["The learned potential PET-MAD, first guess at the structure, which DFT may not use (36 atoms): 20 s on 4 vCPUs (AMD EPYC).", "VASP, BEEF-vdW single point, 2 runs (36 atoms): 3.1 min (12 k-points, spin-polarised, light settings) and 4.8 min (36 k-points) on 32 vCPUs (Intel Xeon).", "The learned potential PET-OMat, finite-difference Hessian to precondition DFT's relaxation (36 atoms): 20 s on 4 vCPUs (Intel Xeon).", "VASP, BEEF-vdW relaxation (36 atoms, 12 k-points, 4 steps): 7.7 min on 32 vCPUs (Intel Xeon).", "VASP, BEEF-vdW single point with band energies (36 atoms, 16 k-points, bands at 114 k-points): 37 min on 32 vCPUs (Intel Xeon).", "Together these used 28 vCPU-hours."]}}